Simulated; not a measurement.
{"fragment": "Si3H8", "formula": "Si3H8", "face": "NiSi₂(111)", "about": "Part of a network of reactions for the thermal atomic layer deposition of NiSi2 on itself. The slab was cut from the crystal at rev-vdW-DF2's lattice (a = 5.437 Å), and is 10.9 Å thick, with its lowest 50% of atoms held and Si outermost. In rev-vdW-DF2 it had the lowest surface energy of 18 endings of 9 low-index faces that aren't polar, each in its smallest cell, at chemical potentials midway between those of the film's equilibria with its two neighbouring solids. In rev-vdW-DF2's tests of this slab with Cl, CO and an adatom, a finer k-mesh than the energies' moved an energy of adsorption by up to 0.02 eV (2.5%), a wider cell (where the site was the same) by 0.009 eV (1.1%), and more held layers by 0.01 eV (1.2%), where the percentages are of those energies' mean size.", "method": "Plane-wave PAW DFT. rev-vdW-DF2 made the structures and vibrations, from starts that learned potentials proposed, and r²SCAN+rVV10, optB88-vdW and RPBE are single points on those structures. optB88-vdW is close kin to rev-vdW-DF2, so their agreement shows little, and RPBE has no dispersion, so it binds large fragments too weakly. A star marks what is adsorbed. Each fragment is alone in its cell on a clean face, where a film that grows is crowded and rough. Energies are electronic, with no zero-point energy unless they say so. The slab is Ni36Si72, with its lowest 54 atoms held, in a cell of 1.15 nm² by 30 Å, with a dipole correction. Its k-mesh is 2×2 shifted for structures and 3×3 shifted for energies, which are extrapolated from a Gaussian smearing of 0.2 eV. Each energy had a search for lower electronic states. rev-vdW-DF2's also tested for a magnet, and the other methods have spin only where it found one. Free molecules and solids were relaxed in rev-vdW-DF2 too, in cells and meshes of their own, and each method has one cutoff for them and the slab. Atoms count as bonded within 1.22 times the sum of their covalent radii plus 0.1 Å, and hollows of different stacking aren't told apart. Wavenumbers are with the slab held still, so by the reduced mass the stretch of a bond to one of its atoms is too low, by up to about half where that atom is much the lighter.", "search": "The learned potential PET-MAD relaxed 112 starts, which were made by bringing the free molecule down onto the face, so a form that lies behind a barrier isn't among them. It then tried 64 changes to the lowest. Another learned potential relaxed 144 more starts. DFT relaxed 5 of the proposed structures.", "known_errors": ["Against 9 binding energies of H, O and small molecules on Ru, Rh and Ir, derived from measurements, the mean absolute error was 0.33 eV (29% of the mean size) in rev-vdW-DF2, 0.49 (43%) in r²SCAN+rVV10, 0.33 (29%) in optB88-vdW and 0.29 (25%) in RPBE. In rev-vdW-DF2, all of them were too strong. RPBE's error is mostly that of NH₃ and two alkanes, which it binds too weakly or not at all. In rev-vdW-DF2, 7 differences between them of over 0.2 eV (0.61 on average) were 25% off, and 100% had the right sign. So rev-vdW-DF2 missed our pass mark (0.2 eV and 25%, with differences under 50% off and 85% right in sign). Trends between faces are barely tested. No measured case had a halogen, a precursor or a large ligand, or was on Mo or a compound.", "A random 75 early fragments were searched again, about three times as hard and from another seed. In rev-vdW-DF2 that found a state over 0.1 eV lower (3% of a mean formation energy) in 6 of them, by at most 0.8 eV. The larger ones among them had had about 50 to 65 starts on PET-MAD, where later ones have 112."], "adsorption_energy_eV": {"reaction": "Si3H8(g) → Si3H8*", "rev-vdW-DF2": -0.53, "r²SCAN+rVV10": -0.51, "optB88-vdW": -0.64, "RPBE": 0.29, "range": "0.93 eV, 189% of their mean size (0.13 eV without RPBE)", "signs": "differ, but only by RPBE's"}, "formation_energy_eV": {"reaction": "3 SiH4(g) → Si3H8* + 2 H2(g)", "rev-vdW-DF2": -0.37, "r²SCAN+rVV10": -0.32, "optB88-vdW": -0.44, "RPBE": 0.49, "range": "0.93 eV, 230% of their mean size (0.12 eV without RPBE)", "signs": "differ, but only by RPBE's"}, "desorption": {"about": "Whole, by detailed balance with an ideal gas, assuming that every collision sticks with no barrier, on 15 sites a nm². It may react sooner. The adsorbate's atoms vibrate harmonically on a rigid slab, with imaginary modes and those under 50 cm⁻¹ raised to that, which understates the entropy of what is loosely bound.", "°C": [200, 300, 400], "rev-vdW-DF2_zero_point_change_on_adsorbing_eV": 0.02, "free_energy_of_adsorption_at_10_Pa_eV": {"rev-vdW-DF2": [0.71, 0.95, 1.19], "r²SCAN+rVV10": [0.73, 0.97, 1.21], "optB88-vdW": [0.6, 0.85, 1.09]}, "log10_rate_constant_per_s": {"rev-vdW-DF2": [11.4, 12.2, 12.8], "r²SCAN+rVV10": [11.7, 12.4, 12.9], "optB88-vdW": [10.3, 11.3, 12.0], "range": [1.4, 1.1, 0.9]}, "unbound_at_this_structure_or_too_weakly_bound_for_a_rate_in": ["RPBE"]}, "in_rev-vdW-DF2": {"bonded": "no bond to the slab", "bonds_to_the_slab_Å": "none, and the nearest contact is 3.10 Å", "own_bonds_Å": {"Si1–H2": 1.5, "Si1–H3": 1.5, "Si1–H4": 1.5, "Si1–Si5": 2.35, "Si5–H6": 1.5, "Si5–H7": 1.5, "Si5–Si8": 2.35, "Si8–H9": 1.5, "Si8–H10": 1.5, "Si8–H11": 1.5}, "bader_charge_e": -0.06, "bader_charges_e": {"Si1": 1.93, "Si5": 1.26, "Si8": 1.93}, "work_function_eV": {"clean": 4.74, "with_it": 4.69}, "largest_move_of_a_slab_atom_Å": 0.01, "wavenumbers_cm-1": "35 37 44 54 67 96 108 158 163 338 374 405 424 447 542 553 655 672 830 845 891 895 904 912 916 2101 2113 2121 2126 2134 2137 2142 2147", "structure_Å": "Si1 0.00 0.00 3.42; H2 -1.32 0.66 3.15; H3 0.99 0.49 2.42; H4 0.47 0.42 4.78; Si5 -0.19 -2.34 3.38; H6 -0.93 -2.77 4.61; H7 -1.00 -2.80 2.20; Si8 1.93 -3.35 3.42; H9 2.85 -2.73 2.42; H10 2.53 -3.16 4.78; H11 1.84 -4.82 3.15"}, "run_times": ["a search for a fragment's poses with the learned potential PET-MAD (119 atoms): 942 s on 16 vCPUs (AMD EPYC).", "relaxations with a learned potential, and not DFT (119 atoms): 19 s on one shared H100.", "rev-vdW-DF2 relaxation of a slab, 6 runs (108 to 119 atoms): 33 to 258 s each on 16 vCPUs (AMD EPYC).", "rev-vdW-DF2 single point on a slab, with a search for lower electronic states, 3 runs (108 to 119 atoms): 26 to 407 s each on 16 vCPUs (AMD EPYC).", "r²SCAN+rVV10 single point on a slab, with a search for lower electronic states, 2 runs (108 to 119 atoms): 154 to 317 s each on 16 vCPUs (AMD EPYC).", "optB88-vdW single point on a slab, with a search for lower electronic states, 2 runs (108 to 119 atoms): 47 to 84 s each on 16 vCPUs (AMD EPYC).", "RPBE single point on a slab, with a search for lower electronic states, 2 runs (108 to 119 atoms): 34 to 96 s each on 16 vCPUs (AMD EPYC).", "rev-vdW-DF2 force constants of an adsorbate by finite differences in the DFT code, 2 runs (119 atoms): 481 to 574 s each on 16 vCPUs (AMD EPYC)."]}